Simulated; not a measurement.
{"formula": "CsPdPuCl6", "space_group": "P312", "property": "magnetic ground state among collinear orders", "method": {"name": "r²SCAN+U (U = 1 eV on Pu)", "program": "dft", "known_error": "Our tests don't give its error for the magnetic order of a compound of Np or Pu, and it can choose the wrong order, or give one to a crystal that really has none."}, "notes": ["The moments are spins alone, and a site's is that within a sphere whose radius is about 0.4 of its atom's shortest bond.", "The values with spin–orbit coupling rest on a further run, with no atom moved and the spins started along c. All the others leave it out. A small change in an actinide's spin doesn't show that the coupling matters little.", "The moments on plutonium are the spins alone, without the orbital moment, which opposes the spin and is usually as large or larger. The real moments on plutonium, and their order, may be quite different, or they may vanish. With five 5f electrons plutonium's real moment is about 1 μB at most, and with six it is zero, so a larger spin here doesn't mean a larger real moment.", "With spin–orbit coupling a gap in r²SCAN+U is usually too narrow, so it needn't be nearer the real one than the gap without."], "caution": "Some of these results are doubtful; see the notes after them.", "values": {"magnetic_order": "ferrimagnetic", "kind_of_order_is_decided_in_this_method": false, "net_moment_μB_per_formula_unit": 3.0, "magnetisation_T": 0.11, "site_moments_μB": {"Pd": -1.25, "Pu": 4.7, "Cl": -0.11}, "with_spin_orbit": {"sizes_of_spin_moments_μB": {"Pd": 1.23, "Pu": 4.52}, "net_spin_moment_μB_per_formula_unit": 2.86}, "without_it_on_the_same_k_points": {"sizes_of_spin_moments_μB": {"Pd": 1.25, "Pu": 4.7}, "net_spin_moment_μB_per_formula_unit": 3.0}, "list_of_orders": [{"order": "the ground state's order (spins opposed in all of the Pd–Pu pairs at 3.90 Å, all at 3.93 Å and none of the Pd–Pd pairs at 7.94 Å)", "energy_meV_per_magnetic_atom": 0}, {"order": "spins opposed in all of the Pd–Pu pairs at 3.90 Å, all at 3.93 Å and all of the Pd–Pd pairs at 7.94 Å", "energy_meV_per_magnetic_atom": 0.0}, {"order": "spins opposed in all of the Pd–Pu pairs at 3.90 Å, half at 3.93 Å and all of the Pd–Pd pairs at 7.94 Å", "energy_meV_per_magnetic_atom": 6.4}]}, "structure": {"cell": {"a": 6.783, "c": 7.94}, "sites": [["Cs", "1a", 0, 0, 0], ["Pd", "1d", "1/3", "2/3", 0.5], ["Pu", "1f", "2/3", "1/3", 0.5], ["Cl", "6l", 0.0211, 0.3729, 0.6891]], "relaxed_in": "r²SCAN+U (U = 1 eV on Pu)", "starting_structure": "a calculated one from the Alexandria database"}, "ground_state": {"method": "r²SCAN+U", "program": "dft", "energy_above_hull_meV_per_atom": 55}, "notes_on_the_results": {"notes": ["By their coarse meshes of k-points, the list's energies can be several meV off.", "The magnetic order is undecided, since the lowest states are too close to rank with confidence. One of them has opposed spins and no net moment, and the values are for another. Spins are opposed in all of the Pd–Pu pairs at 3.92 Å.", "No state is clearly lower than this one, of those found from 12 collinear starts. The list's distances and energies, per Pd or Pu atom, are from rougher runs with fewer k-points, on the structure relaxed from parallel spins. Some spins of a parallel start turned over by themselves, so there is no relaxed parallel state to compare with. The list leaves out further states, from +6.4 up.", "An order of the f orbitals strains the crystal by up to 0.3% and shifts atoms by up to 0.03 Å, which is averaged out in the structure that is given. Before that averaging, Pu has 6 Cl (2 at 2.72, 2 at 2.73 and 2 at 2.75 Å).", "The electrons with a U may settle in several states, and this is the lowest that a search found in this cell. The orbitals with a U have less symmetry than the starting structure, and the atoms were free to follow. A run that starts from free atoms' orbitals, with high parallel spins, ends instead in another insulating state. That lies 24 meV per atom above the lowest state that a search of the orbitals finds, with both on a starting guess that a learned potential had relaxed and DFT hadn't.", "The crystal has moments on Pd, which has no U, and in our tests on such compounds the gap in r²SCAN+U was typically a third of HSE06's."]}}